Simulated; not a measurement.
{"formula": "Bi2SiO5", "space_group": "Pnma", "property": "refractive index and optical absorption", "method": {"name": "r²SCAN by independent particles, moved to HSE06's gap, without excitons, local fields, phonons or spin–orbit coupling", "program": "dft", "known_error": "In our tests on 54 crystals with direct gaps over 1.2 eV, it missed the refractive index measured below the gap by 3% on average, while Abbe numbers were about a quarter too high, and absorption near the edge was often only half the measured."}, "notes": ["If p, d or f levels of Bi form a band edge, spin–orbit coupling mixes them, which can brighten a weak or forbidden transition, though not one that parity forbids, and can shrink the spread between polarisations.", "The onsets share the error of HSE06's gap. In our tests on 56 compounds of Tl, Pb or Bi, HSE06 without spin–orbit coupling missed the measured gap by 0.5 eV on average, and was usually too wide.", "The remaining notes are on the crystal's structure and ground state.", "With spin–orbit coupling a gap in r²SCAN is usually too narrow, so it needn't be nearer the real one than the gap without."], "caution": "Some of these results are doubtful; see the notes after them.", "structure": {"cell": {"a": 10.914, "b": 3.851, "c": 10.953}, "sites": [["Bi", "4c", 0.0578, 0.25, 0.2118], ["Bi", "4c", 0.1482, 0.25, 0.5381], ["Si", "4c", 0.2168, 0.25, 0.8484], ["O", "4c", 0.0049, 0.25, 0.3971], ["O", "4c", 0.0757, 0.25, 0.8016], ["O", "4c", 0.2492, 0.25, -0.003], ["O", "4c", 0.2647, 0.25, 0.359], ["O", "4c", 0.3243, 0.25, 0.7414]], "relaxed_in": "r²SCAN", "starting_structure": "a calculated one from the Materials Project"}, "values": {"refractive_index_at_long_wavelengths": 2.12, "electronic_permittivity": 4.48, "refractive_index_at_589_nm": 2.18, "refractive_index_at_589_nm_by_polarisation": {"along a": 2.16, "along b": 2.23, "along c": 2.14}, "birefringence_at_long_wavelengths": 0.079, "birefringence_at_589_nm": 0.089, "abbe_number": 25, "onset_of_direct_absorption_at_1_per_μm_eV": 4.34, "onset_above_band_gap_eV": 0.57, "onset_of_direct_absorption_at_10_per_μm_eV": 4.65, "direct_absorption_at_589_nm_per_μm": 0, "efficiency_of_an_ideal_solar_cell_0.5_μm_thick_by_direct_absorption_percent": 0.0}, "ground_state": {"method": "r²SCAN", "program": "dft", "energy_above_hull_meV_per_atom": 115, "magnetic_order": "none"}, "notes_on_the_results": {"notes": ["Every transition is moved up by 0.78 eV, which makes the least direct gap 4.31 eV, as in HSE06. The band gap in HSE06 is 3.78 eV, and without phonons nothing is absorbed between the two.", "The transition across r²SCAN's least direct gap, at Γ, is weak: its Kane energy 2|p|²/m is 0.82 eV, as a mean over polarisations (2.4 along a, 0.00 along b and 0.00 along c). The first transition at that point whose mean Kane energy is 1 eV or more lies 0.71 eV higher.", "Some polarisation reaches 1 per μm at 4.31 eV, and at 4.46 eV all of them do, a spread of 0.15 eV. By axis, it is first reached at 4.31 eV along a, 4.44 eV along b and 4.46 eV along c.", "Up to 11 eV, the mean ε₂, smoothed by 0.1 eV, has peaks of 6.6 at 7.3 eV and 6.7 at 7.8 eV.", "Spin–orbit coupling, which is left out, narrows the least direct gap by 0.33 eV, and may move the onsets by as much.", "The remaining notes are on the crystal's structure and ground state.", "Another structure of this formula, one from the Materials Project in space group Cmc2_1, lies 104 meV per atom below the crystal.", "Without spin–orbit coupling, a wide gap in r²SCAN of an oxide of Bi is typically within about 10% of the measured edge of absorption."]}, "run_times": {"this_property": ["HSE06 single point (32 atoms, 32 k-points): 32 s on 32 vCPUs (AMD EPYC).", "r²SCAN single point with independent-particle optics (32 atoms, 40 k-points, 20-point k-mesh for the optics, 226 bands, k·p interpolation between the k-points): 2.2 min on 4 vCPUs (AMD EPYC).", "r²SCAN single point with independent-particle optics (32 atoms, 40 k-points, 1 k-point for the optics, 56 empty bands): 49 s on 4 vCPUs (AMD EPYC).", "Together these used 29 vCPU-minutes."]}}